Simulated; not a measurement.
{"formula": "Li2GeO3", "space_group": "Cmc2_1", "property": "Seebeck coefficient against doping and temperature", "of": {"carriers": "holes"}, "method": {"name": "Boltzmann equation at a constant relaxation time, on r²SCAN's bands with spin–orbit coupling", "program": "The DFT code and BoltzTraP2 26.3.1", "known_error": "In our only tests with gaps over 1 eV in r²SCAN, on three oxides and TiCoSb, whose gaps reach 2.2 eV, it fell short of all 14 measured coefficients, typically by a third."}, "notes": ["BoltzTraP2 interpolated the bands from 177 k-points that symmetry leaves distinct, and misses further points near the edges by about 1 meV.", "Each mass is that of one parabolic band with as many holes and the same conductivity or Seebeck coefficient.", "The values without an axis are for grains of all orientations side by side.", "While one sign of carrier conducts, the coefficient depends on how the relaxation time changes with energy, and not on its length. The second set of values has scattering in proportion to the density of states, which in doped crystals missed measurements by more, nearly always falling short, and sometimes had the wrong sign.", "Doping only moves the Fermi level in the static crystal's bands, which is crude at 10²¹ per cm³. Phonon drag and polarons are left out, and whether the crystal can be so doped or so heated isn't calculated.", "The remaining notes are on the crystal's structure and ground state.", "The gap in r²SCAN is typically 20 to 30% too narrow, by our tests."], "caution": "Some of these results are doubtful; see the notes after them.", "structure": {"cell": {"a": 9.583, "b": 5.449, "c": 4.852}, "sites": [["Li", "8b", 0.1755, 0.158, 0], ["Ge", "4a", 0, 0.3209, 0.4912], ["O", "4a", 0, 0.3655, 0.8621], ["O", "8b", 0.1532, 0.1813, 0.3974]], "relaxed_in": "r²SCAN", "starting_structure": "a measured one from the Crystallography Open Database"}, "values": {"net_doping_per_cm3": [1e+18, 1e+19, 1e+20, 1e+21], "seebeck_coefficient_microvolt_per_K": {"300 K": [764, 566, 369, 189], "600 K": [851, 653, 455, 259], "900 K": [886, 688, 489, 291]}, "seebeck_coefficient_with_scattering_by_density_of_states_microvolt_per_K": {"300 K": [678, 480, 284, 105], "600 K": [787, 589, 391, 200], "900 K": [846, 647, 449, 254]}, "seebeck_coefficient_by_axis_microvolt_per_K": {"a": {"300 K": [762, 564, 367, 186], "600 K": [840, 642, 444, 247], "900 K": [873, 675, 476, 278]}, "b": {"300 K": [780, 582, 386, 203], "600 K": [868, 670, 472, 276], "900 K": [905, 707, 509, 311]}, "c": {"300 K": [759, 561, 365, 188], "600 K": [855, 657, 459, 264], "900 K": [889, 691, 492, 294]}}, "conductivity_over_relaxation_time_1e18_per_ohm_m_s": {"300 K": [0.0075, 0.075, 0.74, 6.8], "600 K": [0.005, 0.05, 0.5, 4.7], "900 K": [0.0037, 0.037, 0.37, 3.6]}, "conductivity_over_relaxation_time_by_axis_1e18_per_ohm_m_s": {"a": {"300 K": [0.0099, 0.099, 0.98, 9.0], "600 K": [0.0063, 0.063, 0.62, 5.9], "900 K": [0.0044, 0.044, 0.44, 4.2]}, "b": {"300 K": [0.0034, 0.034, 0.34, 3.3], "600 K": [0.0026, 0.026, 0.26, 2.5], "900 K": [0.0021, 0.021, 0.21, 2.1]}, "c": {"300 K": [0.009, 0.09, 0.89, 8.1], "600 K": [0.0061, 0.06, 0.6, 5.7], "900 K": [0.0046, 0.046, 0.46, 4.4]}}, "fermi_level_below_the_valence_band_top_eV": {"300 K": [-0.16, -0.1, -0.04, 0.03], "600 K": [-0.4, -0.28, -0.16, -0.03], "900 K": [-0.65, -0.47, -0.29, -0.11]}, "conductivity_mass_in_electron_masses": {"300 K": [3.8, 3.8, 3.8, 4.1], "600 K": [5.7, 5.7, 5.7, 6.0], "900 K": [7.6, 7.6, 7.6, 7.9]}, "seebeck_mass_in_electron_masses": {"300 K": [8.1, 8.1, 8.2, 8.8], "600 K": [8.0, 8.0, 8.0, 7.9], "900 K": [7.0, 7.0, 6.9, 6.8]}, "highest_power_factor_over_relaxation_time_1e10_W_per_m_K2_s": {"300 K": 24, "600 K": 32, "900 K": 30}, "doping_at_that_power_factor_per_cm3": {"300 K": 1e+21, "600 K": 1e+21, "900 K": 1e+21}, "seebeck_coefficient_at_that_power_factor_microvolt_per_K": {"300 K": 189, "600 K": 259, "900 K": 291}, "gap_of_these_bands_eV": 4.48}, "ground_state": {"method": "r²SCAN", "program": "dft", "energy_above_hull_meV_per_atom": 5, "magnetic_order": "none"}, "notes_on_the_results": {"notes": ["The bands have a gap of 4.48 eV, against a gap of 4.48 eV without spin–orbit coupling.", "Within 0.3 eV of their top, the valence bands have maxima at the zone-boundary point k = (0, 0, 0.5) (one valley, shared by 2 bands), at a point near k = (1, 0, 0.25) (2 valleys, 0.07 eV lower), at the zone-boundary point k = (1, 0, 0) (one valley, 0.15 eV lower), at Γ (one valley, in one spin–orbit branch, 0.16 eV lower) and further off at other points. Here k is in the reciprocal axes of the conventional cell. Valleys with a barrier of under 15 meV between them count as one. Where the coupling parts the spins, a valley that is named for a point may lie beside it.", "The highest power factor is sought among the dopings of 10¹⁷ to 10²¹ per cm³ that give the coefficient the carriers' own sign, and leave the Fermi level within 0.5 eV of the gap. At 300, 600 and 900 K it is still rising at one of those limits.", "The remaining notes are on the crystal's structure and ground state.", "The crystal lies 5 meV per atom above another structure of this formula, one built by analogy with a form of Li₂SnO₃, in space group C2/c."]}, "run_times": {"this_property": ["r²SCAN+SOC single point with band energies, 2 runs (12 atoms, 96 k-points): 27 s (bands at 25 k-points) and 34 s (bands at 60 k-points) on 4 vCPUs (Intel Xeon).", "r²SCAN+SOC single point with band energies (12 atoms, 96 k-points, bands at 132 k-points): 21 s on 16 vCPUs (AMD EPYC).", "BoltzTraP2, band interpolation and Boltzmann transport (12 atoms, 18 bands, 177 irreducible k-points): 10 s on 4 vCPUs (AMD EPYC).", "BoltzTraP2, band interpolation and search for valleys (12 atoms, 18 bands, 177 irreducible k-points): 3 s on 4 vCPUs (Intel Xeon).", "Together these used 11 vCPU-minutes."]}}